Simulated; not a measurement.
{"formula": "CrP2O6", "space_group": "C2/c", "property": "refractive index and optical absorption", "method": {"name": "r²SCAN+U by independent particles, moved to HSE06's gap, without excitons, local fields, phonons or spin–orbit coupling", "program": "dft", "known_error": "We have no test on magnets, and in our tests on 54 other crystals with direct gaps over 1.2 eV, it missed the refractive index measured below the gap by 3% on average."}, "notes": ["The onsets share the error of HSE06's gap. In our tests on 44 magnetic insulators of 3d metals, HSE06 missed the measured gap, mostly an edge of absorption, by 0.7 eV on average, and was usually too wide.", "Coordinates of k are in the reciprocal axes of the conventional cell.", "The remaining notes are on the crystal's structure and ground state.", "In our tests on oxides, the gap in r²SCAN with a U missed measured ones by 0.5 eV on average, and was about as often too wide as too narrow.", "r²SCAN+U can choose the wrong magnetic order, or give one to a crystal that really has none."], "caution": "Some of these results are doubtful; see the notes after them.", "structure": {"cell": {"a": 10.193, "b": 9.018, "c": 4.966, "beta": 109.51}, "sites": [["Cr", "4e", 0, 0.1118, 0.25], ["P", "8f", 0.2154, 0.4083, 0.2352], ["O", "8f", 0.1277, 0.0796, 0.658], ["O", "8f", 0.1509, 0.2598, 0.1846], ["O", "8f", 0.1558, 0.4958, 0.4508]], "relaxed_in": "r²SCAN+U (U = 1 eV on Cr)", "starting_structure": "a calculated one from the Materials Project"}, "values": {"refractive_index_at_long_wavelengths": 1.64, "electronic_permittivity": 2.69, "refractive_index_at_589_nm": 1.66, "refractive_index_at_589_nm_by_polarisation": {"along c": 1.62, "along b": 1.66, "perpendicular to the bc plane": 1.68}, "birefringence_at_long_wavelengths": 0.051, "birefringence_at_589_nm": 0.057, "abbe_number": 53, "onset_of_direct_absorption_at_1_per_μm_eV": 3.65, "onset_above_band_gap_eV": 0.32, "onset_of_direct_absorption_at_10_per_μm_eV": 3.75, "direct_absorption_at_589_nm_per_μm": 0, "efficiency_of_an_ideal_solar_cell_0.5_μm_thick_by_direct_absorption_percent": 0.5}, "ground_state": {"method": "r²SCAN+U", "program": "dft", "energy_above_hull_meV_per_atom": 79, "magnetic_order": "antiferromagnetic"}, "notes_on_the_results": {"notes": ["Every transition is moved up by 1.90 eV, which makes the least direct gap 3.65 eV, as in HSE06. The band gap in HSE06 is 3.33 eV, and without phonons nothing is absorbed between the two.", "The transition across r²SCAN+U's least direct gap, at the zone-boundary point k = (1, 0, −0.5), is forbidden or nearly so: its Kane energy 2|p|²/m is under 0.01 eV. No transition at that point up to 3.0 eV higher has a mean Kane energy of 1 eV.", "Some polarisation reaches 1 per μm at 3.65 eV, but from 3.87 to 5.29 eV none does, and only at 6.84 eV do they all. The first polarisation lies along a and the last nearly perpendicular to the ab plane, 84° apart. In between, the strongest absorption falls back to 0.00 per μm, at 4.01 eV.", "Up to 11 eV, the mean ε₂, smoothed, has peaks of 0.49 at 3.8 eV, 0.17 at 6.0 eV and 0.69 at 7.9 eV.", "The shift exceeds the gap that it corrects, so the strength of the absorption near the edge is uncertain. Where that absorption is strong, the index is uncertain too, even at long wavelengths. In a magnet one shift for all transitions is crude, and those within an ion's own shell, which colour many such crystals, are missing.", "A weaker band lies below the main absorption, and the onset at 1 per μm may be either's.", "The remaining notes are on the crystal's structure and ground state.", "Another structure of this formula, one from the Materials Project in space group C2/c too but with its atoms arranged differently, lies 28 meV per atom below the crystal."]}, "run_times": {"this_property": ["HSE06 single point with band energies (18 atoms, 36 k-points, bands at 4 k-points, spin-polarised): 1.9 min on 16 vCPUs (Intel Xeon).", "r²SCAN+U single point with independent-particle optics, 2 runs (18 atoms, 196 k-points, spin-polarised): 56 s (1 k-point for the optics, 35 empty bands) and 11 min (60 empty bands) on 16 vCPUs (AMD EPYC).", "Together these used 3.8 vCPU-hours."]}}